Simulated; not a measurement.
{"series": "Core levels of the products of the adsorption of HfCl4 on bare silicides and aluminides", "what_changes": "the compound", "about": "These values are gathered from the members' own records, and the series may have further members that aren't given here. A pair of members is compared in the methods that have both. The methods disagree on it if two put it in opposite orders, each by more than any stated margin, and it's otherwise too close to tell if one is within that margin. Signs are counted likewise. A percentage is null where the mean size is within the margin. Agreement between methods doesn't show that they're right.", "quantities": [{"quantity": "Hf 4f7/2 binding energy from the Fermi level, in eV", "methods_and_checks": ["Plane-wave PAW DFT in VASP 6.6.1, as the difference of total energies with and without a core hole, corrected on a surface for the hole's periodic images. Each functional takes the same structure, which r²SCAN+rVV10 in our DFT code relaxed, mostly from a learned potential's proposal. Each element's binding energies are tied to one measured line, so the functionals' agreement on their size shows little, and it's their changes between members that test them. The runs have a frozen core, and on our test molecules r²SCAN's 2p shifts of Al, Si, P and S were on average 6 to 7% larger than all-electron PySCF's, by up to 0.6 eV, and some metals' were off by as large a share or more. A small shift whose initial- and final-state parts nearly cancel can be off by a larger one. A member with unlike atoms of an element gives the sort that its note names. Unless the quantity names an element, that atom can be of another element from one member to the next, as the one that binds comes first. Outside metals each face has its own zero, its vacuum level, so a change of binding energy between faces includes that of their potentials, and spectra wouldn't show it as it stands. Members can differ in their site and coverage, and their own records have the known errors."], "members": [{"member": "bare CoSi₂(111), ending in a Si–Co–Si trilayer", "note": "4f7/2 of Hf in Cl3Hf, bonded to 3 Cl, and to 4 Si and 3 Co of the surface; its sort is unchecked against measurements", "r²SCAN": 15.64, "RPBE": 15.52, "PBEsol": 15.46}, {"member": "bare RuAl(110)", "note": "4f7/2 of Hf in Cl3Hf, bonded to 3 Cl, and to 2 Ru and Al of the surface; its sort is unchecked against measurements", "r²SCAN": 15.55, "RPBE": 15.45, "PBEsol": 15.37}], "agreement": {"margin": 0.1, "all methods": {"on_each_member's_sign": {"agree": 2, "disagree": 0}, "on_each_pair's_order": {"agree": 0, "disagree": 0, "too_close_to_tell": 1}}, "RPBE against r²SCAN": {"on_each_member's_sign": {"agree": 2, "disagree": 0}, "on_each_pair's_order": {"agree": 0, "disagree": 0, "too_close_to_tell": 1}, "mean_difference": -0.11, "mean_absolute_difference_as_percent_of_the_mean_size": 0.7, "mean_absolute_difference_in_changes_between_members_as_percent_of_their_mean_size": null}, "PBEsol against r²SCAN": {"on_each_member's_sign": {"agree": 2, "disagree": 0}, "on_each_pair's_order": {"agree": 0, "disagree": 0, "too_close_to_tell": 1}, "mean_difference": -0.18, "mean_absolute_difference_as_percent_of_the_mean_size": 1.2, "mean_absolute_difference_in_changes_between_members_as_percent_of_their_mean_size": null}}}, {"quantity": "shift from free HfCl4's Hf bonded to 4 Cl, in eV", "methods_and_checks": ["Plane-wave PAW DFT in VASP 6.6.1, as the difference of total energies with and without a core hole, corrected on a surface for the hole's periodic images. Each functional takes the same structure, which r²SCAN+rVV10 in our DFT code relaxed, mostly from a learned potential's proposal. Each element's binding energies are tied to one measured line, so the functionals' agreement on their size shows little, and it's their changes between members that test them. The runs have a frozen core, and on our test molecules r²SCAN's 2p shifts of Al, Si, P and S were on average 6 to 7% larger than all-electron PySCF's, by up to 0.6 eV, and some metals' were off by as large a share or more. A small shift whose initial- and final-state parts nearly cancel can be off by a larger one. A member with unlike atoms of an element gives the sort that its note names. Unless the quantity names an element, that atom can be of another element from one member to the next, as the one that binds comes first. Outside metals each face has its own zero, its vacuum level, so a change of binding energy between faces includes that of their potentials, and spectra wouldn't show it as it stands. Members can differ in their site and coverage, and their own records have the known errors."], "members": [{"member": "bare CoSi₂(111), ending in a Si–Co–Si trilayer", "note": "4f7/2 of Hf in Cl3Hf, bonded to 3 Cl, and to 4 Si and 3 Co of the surface; counted from free HfCl4's Hf bonded to 4 Cl; its sort is unchecked against measurements", "r²SCAN": -3.34, "RPBE": -3.33, "PBEsol": -3.23}, {"member": "bare RuAl(110)", "note": "4f7/2 of Hf in Cl3Hf, bonded to 3 Cl, and to 2 Ru and Al of the surface; counted from free HfCl4's Hf bonded to 4 Cl; its sort is unchecked against measurements", "r²SCAN": -3.97, "RPBE": -3.88, "PBEsol": -3.72}], "agreement": {"margin": 0.1, "all methods": {"on_each_member's_sign": {"agree": 2, "disagree": 0}, "on_each_pair's_order": {"agree": 1, "disagree": 0}}, "RPBE against r²SCAN": {"on_each_member's_sign": {"agree": 2, "disagree": 0}, "on_each_pair's_order": {"agree": 1, "disagree": 0}, "mean_difference": 0.05, "mean_absolute_difference_as_percent_of_the_mean_size": 1.4, "mean_absolute_difference_in_changes_between_members_as_percent_of_their_mean_size": 12.7}, "PBEsol against r²SCAN": {"on_each_member's_sign": {"agree": 2, "disagree": 0}, "on_each_pair's_order": {"agree": 1, "disagree": 0}, "mean_difference": 0.18, "mean_absolute_difference_as_percent_of_the_mean_size": 4.9, "mean_absolute_difference_in_changes_between_members_as_percent_of_their_mean_size": 22.2}}}, {"quantity": "Cl 2p3/2 binding energy from the Fermi level, in eV", "methods_and_checks": ["Plane-wave PAW DFT in VASP 6.6.1, as the difference of total energies with and without a core hole, corrected on a surface for the hole's periodic images. Each functional takes the same structure, which r²SCAN+rVV10 in our DFT code relaxed, mostly from a learned potential's proposal. Each element's binding energies are tied to one measured line, so the functionals' agreement on their size shows little, and it's their changes between members that test them. The runs have a frozen core, and on our test molecules r²SCAN's 2p shifts of Al, Si, P and S were on average 6 to 7% larger than all-electron PySCF's, by up to 0.6 eV, and some metals' were off by as large a share or more. A small shift whose initial- and final-state parts nearly cancel can be off by a larger one. A member with unlike atoms of an element gives the sort that its note names. Unless the quantity names an element, that atom can be of another element from one member to the next, as the one that binds comes first. Outside metals each face has its own zero, its vacuum level, so a change of binding energy between faces includes that of their potentials, and spectra wouldn't show it as it stands. Members can differ in their site and coverage, and their own records have the known errors."], "members": [{"member": "bare CoSi₂(111), ending in a Si–Co–Si trilayer", "note": "2p3/2 of Cl, bonded to Si and Co of the surface; its sort is unchecked against measurements", "r²SCAN": 198.83, "RPBE": 198.86, "PBEsol": 198.92}, {"member": "bare RuAl(110)", "note": "2p3/2 of Cl, bonded to Al and 2 Ru of the surface; its sort is unchecked against measurements", "r²SCAN": 198.84, "RPBE": 198.89, "PBEsol": 198.95}], "agreement": {"margin": 0.1, "all methods": {"on_each_member's_sign": {"agree": 2, "disagree": 0}, "on_each_pair's_order": {"agree": 0, "disagree": 0, "too_close_to_tell": 1}}, "RPBE against r²SCAN": {"on_each_member's_sign": {"agree": 2, "disagree": 0}, "on_each_pair's_order": {"agree": 0, "disagree": 0, "too_close_to_tell": 1}, "mean_difference": 0.04, "mean_absolute_difference_as_percent_of_the_mean_size": 0.0, "mean_absolute_difference_in_changes_between_members_as_percent_of_their_mean_size": null}, "PBEsol against r²SCAN": {"on_each_member's_sign": {"agree": 2, "disagree": 0}, "on_each_pair's_order": {"agree": 0, "disagree": 0, "too_close_to_tell": 1}, "mean_difference": 0.1, "mean_absolute_difference_as_percent_of_the_mean_size": 0.1, "mean_absolute_difference_in_changes_between_members_as_percent_of_their_mean_size": null}}}, {"quantity": "shift from free HfCl4's Cl bonded to Hf, in eV", "methods_and_checks": ["Plane-wave PAW DFT in VASP 6.6.1, as the difference of total energies with and without a core hole, corrected on a surface for the hole's periodic images. Each functional takes the same structure, which r²SCAN+rVV10 in our DFT code relaxed, mostly from a learned potential's proposal. Each element's binding energies are tied to one measured line, so the functionals' agreement on their size shows little, and it's their changes between members that test them. The runs have a frozen core, and on our test molecules r²SCAN's 2p shifts of Al, Si, P and S were on average 6 to 7% larger than all-electron PySCF's, by up to 0.6 eV, and some metals' were off by as large a share or more. A small shift whose initial- and final-state parts nearly cancel can be off by a larger one. A member with unlike atoms of an element gives the sort that its note names. Unless the quantity names an element, that atom can be of another element from one member to the next, as the one that binds comes first. Outside metals each face has its own zero, its vacuum level, so a change of binding energy between faces includes that of their potentials, and spectra wouldn't show it as it stands. Members can differ in their site and coverage, and their own records have the known errors."], "members": [{"member": "bare CoSi₂(111), ending in a Si–Co–Si trilayer", "note": "2p3/2 of Cl, bonded to Si and Co of the surface; counted from free HfCl4's Cl bonded to Hf; its sort is unchecked against measurements", "r²SCAN": -2.01, "RPBE": -2.11, "PBEsol": -2.02}, {"member": "bare RuAl(110)", "note": "2p3/2 of Cl, bonded to Al and 2 Ru of the surface; counted from free HfCl4's Cl bonded to Hf; its sort is unchecked against measurements", "r²SCAN": -2.55, "RPBE": -2.56, "PBEsol": -2.39}], "agreement": {"margin": 0.1, "all methods": {"on_each_member's_sign": {"agree": 2, "disagree": 0}, "on_each_pair's_order": {"agree": 1, "disagree": 0}}, "RPBE against r²SCAN": {"on_each_member's_sign": {"agree": 2, "disagree": 0}, "on_each_pair's_order": {"agree": 1, "disagree": 0}, "mean_difference": -0.055, "mean_absolute_difference_as_percent_of_the_mean_size": 2.4, "mean_absolute_difference_in_changes_between_members_as_percent_of_their_mean_size": 16.7}, "PBEsol against r²SCAN": {"on_each_member's_sign": {"agree": 2, "disagree": 0}, "on_each_pair's_order": {"agree": 1, "disagree": 0}, "mean_difference": 0.075, "mean_absolute_difference_as_percent_of_the_mean_size": 3.7, "mean_absolute_difference_in_changes_between_members_as_percent_of_their_mean_size": 31.5}}}, {"quantity": "shift from the substrate's own line, of a surface atom that the species has changed, in eV", "methods_and_checks": ["Plane-wave PAW DFT in VASP 6.6.1, as the difference of total energies with and without a core hole, corrected on a surface for the hole's periodic images. Each functional takes the same structure, which r²SCAN+rVV10 in our DFT code relaxed, mostly from a learned potential's proposal. Each element's binding energies are tied to one measured line, so the functionals' agreement on their size shows little, and it's their changes between members that test them. The runs have a frozen core, and on our test molecules r²SCAN's 2p shifts of Al, Si, P and S were on average 6 to 7% larger than all-electron PySCF's, by up to 0.6 eV, and some metals' were off by as large a share or more. A small shift whose initial- and final-state parts nearly cancel can be off by a larger one. A member with unlike atoms of an element gives the sort that its note names. Unless the quantity names an element, that atom can be of another element from one member to the next, as the one that binds comes first. Outside metals each face has its own zero, its vacuum level, so a change of binding energy between faces includes that of their potentials, and spectra wouldn't show it as it stands. Members can differ in their site and coverage, and their own records have the known errors."], "members": [{"member": "bare CoSi₂(111), ending in a Si–Co–Si trilayer", "note": "2p3/2 of surface Si bonded to 3 Co and 2 Si, and to Cl and Hf of the species; its sort is unchecked against measurements", "r²SCAN": 0.08, "RPBE": 0.05, "PBEsol": 0.07}, {"member": "bare RuAl(110)", "note": "3d5/2 of surface Ru bonded to 6 Al and 4 Ru, and to Cl of the species; its sort is unchecked against measurements", "r²SCAN": -0.03, "RPBE": -0.04, "PBEsol": -0.02}], "agreement": {"margin": 0.1, "all methods": {"on_each_member's_sign": {"agree": 0, "disagree": 0, "too_close_to_tell": 2}, "on_each_pair's_order": {"agree": 0, "disagree": 0, "too_close_to_tell": 1}}, "RPBE against r²SCAN": {"on_each_member's_sign": {"agree": 0, "disagree": 0, "too_close_to_tell": 2}, "on_each_pair's_order": {"agree": 0, "disagree": 0, "too_close_to_tell": 1}, "mean_difference": -0.02, "mean_absolute_difference_as_percent_of_the_mean_size": null, "mean_absolute_difference_in_changes_between_members_as_percent_of_their_mean_size": 18.2}, "PBEsol against r²SCAN": {"on_each_member's_sign": {"agree": 0, "disagree": 0, "too_close_to_tell": 2}, "on_each_pair's_order": {"agree": 0, "disagree": 0, "too_close_to_tell": 1}, "mean_difference": 0.0, "mean_absolute_difference_as_percent_of_the_mean_size": null, "mean_absolute_difference_in_changes_between_members_as_percent_of_their_mean_size": 18.2}}}]}